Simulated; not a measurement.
{"formula": "BaNbF6", "space_group": "R-3m", "property": "relaxed structure and formation energy", "method": {"name": "r²SCAN", "program": "dft", "known_error": "On oxides and halides in our tests, it missed measured formation enthalpies by 0.07 eV per atom and volumes by 1% on average. Its competing phases and elements may have used any of our builds. Put on one zero, their energies agreed within 0.13 meV per atom in nine of ten, but about one magnetic run in fifty ended in another state."}, "notes": ["A learned potential took the relaxation's first steps, and DFT finished it. No distortion of lower symmetry was looked for, except any that an order of spins or orbitals brings, so the crystal may be unstable against one.", "The hull is built from a list of measured and predicted phases of these elements, in the same method. Most of those were relaxed by a learned potential and then loosely by DFT, which in a few left the potential's cell as it was.", "In our tests the cohesive energies of 22 transition metals missed by 0.4 eV per atom on average, and a compound carries its elements' errors in proportion.", "The formation energy is relative to bcc Ba, bcc Nb and F₂ molecules.", "r²SCAN can choose the wrong magnetic order, or give one to a crystal that really has none."], "caution": "Some of these results are doubtful; see the notes after them.", "structure": {"cell": {"a": 7.597, "c": 7.292}, "sites": [["Ba", "3a", 0, 0, 0], ["Nb", "3b", 0, 0, 0.5], ["F", "18h", 0.1226, 0.8774, 0.657]], "relaxed_in": "r²SCAN", "before_relaxation": {"source": "a calculated one, made by putting other elements into a structure from the Materials Project or the Crystallography Open Database and relaxing it with the learned potential PET-OMat", "space_group": "R-3m", "cell": {"a": 7.634, "c": 7.623}, "sites": [["Ba", "3a", 0, 0, 0], ["Nb", "3b", 0, 0, 0.5], ["F", "18h", 0.1182, 0.8818, 0.6666]]}}, "values": {"formation_energy_eV_per_atom": -3.656, "energy_above_hull_meV_per_atom": 45, "cohesive_energy_eV_per_atom": 5.37, "band_gap_eV": 0.73, "gap_is_direct": false, "least_direct_gap_eV": 0.78, "density_g_per_cm3": 4.7, "volume_Å3_per_atom": 15.19, "magnetic_order": "ferromagnetic", "kind_of_order_is_decided_in_this_method": false, "net_moment_μB_per_formula_unit": 1.0, "dimensions_of_bonding": 3, "is_polar": false, "nearest_neighbours_Å": {"Nb–F": 1.98, "Ba–F": 2.77}, "neighbours": {"Ba": "12 F (6 at 2.77 and 6 at 2.98 Å)", "Nb": "6 F at 1.98 Å [NbF₆ octahedron]", "F": "1 Nb at 1.98 Å and 2 Ba at 2.77 and 2.98 Å"}, "shortest_distances_of_other_pairs_Å": {"Ba–Nb": 3.65}, "lowest_mixture_of_other_formulas": [{"formula": "BaNbF7", "space_group": "Pa-3", "share_of_atoms": 0.562, "formation_energy_eV_per_atom": -3.753, "structure_is_by_analogy": true}, {"formula": "Ba3NbF10", "space_group": "Cmcm", "share_of_atoms": 0.292, "formation_energy_eV_per_atom": -3.942, "structure_is_by_analogy": true}, {"formula": "Nb2F5", "space_group": "Im-3m", "share_of_atoms": 0.146, "formation_energy_eV_per_atom": -3.022, "structure_is_from": "the Materials Project"}], "energy_above_that_mixture_meV_per_atom": 45}, "notes_on_the_results": {"notes": ["The lowest orders that were compared lie within 1 meV per magnetic atom of each other, so in this method the crystal would order only below about 10 K, if at all, unless other pairs of spins couple more strongly.", "Through its 12 F, Ba shares faces with 2 Nb, edges with 6 Ba, and corners with 6 Nb. Through its 6 F, Nb shares faces with 2 Ba, and corners with 6 Ba.", "Another structure of this formula, one from OQMD in space group C2/m, lies 6 meV per atom below the crystal. That structure has a formation energy of −3.662 eV per atom and 15.2 Å³ per atom, and is listed with 8 atoms in its primitive cell. On its own mesh of k-points, that structure's gap is 0.8 eV in r²SCAN (a full calculation may find another magnetic order, and a gap that differs by about 1 eV).", "The magnetic order is undecided, since the lowest states are too close to rank with confidence.", "The gap depends on the order: in r²SCAN and on the same k-points, another state, with opposed spins and no net moment, has a gap that is 0.10 eV wider.", "The band gap is indirect, from the zone-boundary point k = (0.5, 0, 0.5) to the zone-boundary point k = (0.5, 0.5, 0). Both edges of the gap belong to the majority spin. The least direct gap within one spin lies at the zone-boundary point k = (0.5, 0, 0.5). Here k is in the reciprocal axes of the conventional cell.", "Without a U, the gap in r²SCAN of a compound with moments on an open d shell can be several times too narrow."]}, "run_times": {"relaxation_and_ground_state": ["The learned potential PET-MAD, first guess at the structure, which DFT may not use (8 atoms): 9 s on 4 vCPUs (AMD EPYC).", "r²SCAN single point, 13 runs: from 6 s (8 atoms, 108 k-points, spin-polarised) to 49 s (16 atoms, 6×6×6 k-mesh, spin-polarised) on 4 vCPUs, summing to 3.9 min.", "r²SCAN relaxation (8 atoms, 160 k-points, spin-polarised, 6 steps): 12 s on 4 vCPUs (Intel Xeon 6975P-C).", "r²SCAN single point with band energies, 2 runs (8 atoms, 432 k-points, spin-polarised): 24 s (bands at 22 k-points) and 68 s (bands at 125 k-points) on 4 vCPUs (Intel Xeon).", "Together these used 23 vCPU-minutes."]}}